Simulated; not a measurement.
{"formula": "Au5InSb", "space_group": "P4/mmm", "property": "Mössbauer parameters", "of": {"nucleus": "121Sb"}, "method": {"name": "r²SCAN", "program": "dft", "known_error": "In our tests its isomer shifts missed 16 measured ones by 0.5 mm/s on average, and its quadrupole couplings missed 83 measured ones of various elements, three of them Sb's, by 10% in the median."}, "notes": ["The parameters are for atoms at rest. Velocities are for the γ ray of 37.13 keV. The coupling is eQVzz, for the ground level's tabulated quadrupole moment Q of −543 mb (Stone, IAEA, INDC(NDS)-0833, 2021).", "The isomer shift is against InSb, from the density at the nucleus by a straight line that is fitted to the measured shifts of 16 sites. In our tests that line put InSb itself at +0.47 mm/s, and not at zero. How well it ranks similar crystals hasn't been tested.", "Spin–orbit coupling is left out, which can move the gradients at and beside Au, In and Sb. In our tests it moved some heavy elements' by next to nothing, and Bi's in Bi₂Se₃ by over half."], "values": {"sites": {"Sb": {"isomer_shift_mm_per_s": -2.14, "quadrupole_coupling_mm_per_s": -3.8, "Vzz_1e21_V_per_m2": 8.66, "asymmetry": 0, "Vzz_axis": "along c"}}}, "structure": {"cell": {"a": 4.138, "c": 8.304}, "sites": [["Au", "1a", 0, 0, 0], ["Au", "4i", 0, 0.5, 0.2573], ["In", "1c", 0.5, 0.5, 0], ["Sb", "1b", 0, 0, 0.5]], "relaxed_in": "r²SCAN", "starting_structure": "a calculated one from the Alexandria database"}, "ground_state": {"method": "r²SCAN", "program": "dft", "energy_above_hull_meV_per_atom": 70, "magnetic_order": "none"}, "notes_on_the_results": {"notes": ["By Löwdin's projections, Sb's valence shell holds 1.85 s and 3.50 p electrons, of which the p orbital along the axis of Vzz holds 1.14 electrons, and the two across it 1.18 each on average. These counts move charge from anions to cations, so they compare only between sites with like neighbours, and to about 0.03 electron. In our tests an imbalance of under 0.2 electron followed the gradient poorly. In a few test crystals an s electron was worth about −19 mm/s of shift, and a p electron +1."]}, "run_times": {"this_property": ["r²SCAN single point with electric field gradients (7 atoms, 2,744 k-points): 14 s on 16 vCPUs (AMD EPYC).", "r²SCAN single point with electric field gradients (7 atoms, 1,280 k-points): 18 s on 4 vCPUs (AMD EPYC).", "r²SCAN single point (7 atoms, 576 k-points): 16 s on 4 vCPUs (AMD EPYC).", "Together these used 6.0 vCPU-minutes."]}}